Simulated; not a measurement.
{"formula": "Tl2DyGaI6", "space_group": "R3", "property": "relaxed structure and formation energy", "method": {"name": "r²SCAN+rVV10", "program": "our DFT code"}, "notes": ["A learned potential took the relaxation's first steps, and DFT finished it. No distortion of lower symmetry was looked for, except any that an order of spins or orbitals brings, so the crystal may be unstable against one.", "The values with spin–orbit coupling rest on a further run, with no atom moved. All the others leave it out. In our tests on six compounds, our DFT code and VASP differed by 0.01 eV per atom on average in the coupling's effect on the formation energy.", "The hull is built from a list of measured and predicted phases of these elements, in the same method. Most of those were relaxed by a learned potential and then loosely by DFT, which in a few left the potential's cell as it was.", "A label such as Tl1 counts that element's sites, in the structure's order.", "Our list of phases has no other structure of this formula, so none was compared.", "Dy is calculated as trivalent, with its 4f electrons held in the core, so their moment and levels are left out. Its PAW file is pslibrary's, regenerated with an added f projector that was set by agreement with VASP.", "The gap in r²SCAN+rVV10 is usually too narrow, but the 4f levels that are left out, above all Pr's and Tb's, can really lie inside a wide gap, and make the real one narrower still.", "With spin–orbit coupling a gap in r²SCAN+rVV10 is usually too narrow, so it needn't be nearer the real one than the gap without.", "Its values with spin–orbit coupling are our DFT code's without it, plus the changes that VASP finds in r²SCAN, since our DFT code can't add it with our PAW files that hold 4f electrons in the core."], "structure": {"cell": {"a": 8.435, "c": 20.596}, "sites": [["Tl", "3a", 0, 0, 0], ["Tl", "3a", 0, 0, 0.486], ["Dy", "3a", 0, 0, 0.6998], ["Ga", "3a", 0, 0, 0.2056], ["I", "9b", 0.0106, 0.4057, 0.4471], ["I", "9b", 0.0688, 0.7093, 0.2789]], "relaxed_in": "r²SCAN+rVV10", "before_relaxation": {"source": "a calculated one from the Alexandria database", "space_group": "R3", "cell": {"a": 8.498, "c": 21.794}, "sites": [["Tl", "3a", 0, 0, 0], ["Tl", "3a", 0, 0, 0.492], ["Dy", "3a", 0, 0, 0.6953], ["Ga", "3a", 0, 0, 0.2008], ["I", "9b", 0.0115, 0.4042, 0.4394], ["I", "9b", 0.0705, 0.7109, 0.2771]]}}, "values": {"formation_energy_eV_per_atom": -0.958, "energy_above_hull_meV_per_atom": 68, "band_gap_eV": 2.74, "gap_is_direct": false, "least_direct_gap_eV": 2.86, "density_g_per_cm3": 5.5, "volume_Å3_per_atom": 42.3, "magnetic_order_without_4f_moments": "none", "formation_energy_with_spin_orbit_eV_per_atom": -0.916, "band_gap_with_spin_orbit_eV": 2.62, "least_direct_gap_with_spin_orbit_eV": 2.69, "dimensions_of_bonding": 3, "is_polar": true, "nearest_neighbours_Å": {"Dy–I": 3.0, "Ga–I": 3.17, "Tl–I": 3.47}, "neighbours": {"Tl1": "6 I (3 at 3.47 and 3 at 3.54 Å)", "Tl2": "6 I (3 at 3.47 and 3 at 3.56 Å)", "Dy": "6 I (3 at 3.00 and 3 at 3.03 Å) [DyI₆ octahedron]", "Ga": "6 I (3 at 3.17 and 3 at 3.26 Å) [GaI₆ octahedron, angles 85 to 99°]", "I1": "1 Dy at 3.00 Å, 1 Ga at 3.26 Å and 2 Tl at 3.47 and 3.54 Å", "I2": "1 Dy at 3.03 Å, 1 Ga at 3.17 Å and 2 Tl at 3.47 and 3.56 Å"}, "lowest_mixture_of_other_formulas": [{"formula": "DyI3", "space_group": "R-3", "share_of_atoms": 0.4, "formation_energy_eV_per_atom": -1.617, "structure_is_by_analogy": true}, {"formula": "TlI", "space_group": "Cmcm", "share_of_atoms": 0.3, "formation_energy_eV_per_atom": -0.724, "structure_is_from": "the Materials Project"}, {"formula": "TlGaI3", "space_group": "P2_1/c", "share_of_atoms": 0.25, "formation_energy_eV_per_atom": -0.645, "structure_is_from": "Alexandria"}, {"formula": "Ga", "share_of_atoms": 0.05}], "energy_above_that_mixture_meV_per_atom": 68}, "notes_on_the_results": {"notes": ["Through its 6 I, Tl1 shares a face with 1 Ga, edges with 3 Dy, and corners with 6 Tl (Tl–I–Tl 112 to 121°) and 3 Ga. Through its 6 I, Tl2 shares a face with 1 Dy, edges with 3 Ga, and corners with 6 Tl (Tl–I–Tl 112 to 121°) and 3 Dy. Through its 6 I, Dy shares a face with 1 Tl, edges with 3 Tl, and corners with 3 Tl and 6 Ga. Through its 6 I, Ga shares a face with 1 Tl, edges with 3 Tl, and corners with 3 Tl and 6 Dy.", "The formation energy is relative to hcp Tl, hcp Dy (taken without spin, though weak 5d moments would lower that metal by about 20 meV per atom in r²SCAN with 4f frozen), α-Ga and solid I₂.", "Holding 4f in the core leaves false steps in formation energy from one lanthanide to the next. The energy above the hull mostly cancels these steps. A frozen 4f shell overstates the lanthanides' contraction. In our r²SCAN tests against measured cells, insulators' volumes were typically 2% too large with Pr or Nd and 1 to 2% too small with Dy to Tm, against 0.5% too large with Y, La or Lu. Dy is really divalent in salts such as its diiodide, but is held trivalent here. So this crystal may really lie above a mixture that holds Dy²⁺.", "No moments survive from a start with parallel spins.", "The band gap is indirect, from the zone-boundary point k = (0, 0, 1.5) to the zone-boundary point k = (0.5, 0, 0.5). The least direct gap lies at the zone-boundary point k = (0, 0, 1.5). Here k is in the reciprocal axes of the conventional cell.", "In VASP's r²SCAN, the gap with spin–orbit coupling is 2.66 eV, against 2.78 eV without it. Its band edges weren't searched for again with spin–orbit coupling, so its gap with that may be too wide."], "on_the_method": {"known_error": "On compounds with a large volume per atom in our tests, it missed measured formation enthalpies by 0.06 eV per atom and volumes by 1.7% on average. Its competing phases and elements may have used any of our builds. Put on one zero, their energies agreed within 0.13 meV per atom in nine of ten, but about one magnetic run in fifty ended in another state."}}, "run_times": {"relaxation_and_ground_state": ["The learned potential PET-OMat, first guess at the structure, which DFT may not use (10 atoms): 8 s on 4 vCPUs (AMD EPYC).", "Our DFT code, r²SCAN+rVV10 single point (10 atoms, 3×3×3 k-mesh, spin-polarised): 10 s on 4 vCPUs (AMD EPYC).", "Our DFT code, r²SCAN+rVV10 relaxation, 2 runs (10 atoms): 11 s (98 k-points, 2 steps) and 16 s (3×3×3 k-mesh, 7 steps) on 16 vCPUs (Intel Xeon).", "Our DFT code, r²SCAN+rVV10 single point with band energies, 2 runs (10 atoms, 3×3×3 k-mesh): 8 s (bands at 34 k-points) and 22 s (bands at 44 k-points) on 16 vCPUs.", "Our DFT code, r²SCAN+rVV10 single point with band energies (10 atoms, 3×3×3 k-mesh, bands at 7 k-points): 8 s on 4 vCPUs (AMD EPYC)."]}}